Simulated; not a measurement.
{"material": "PdSb", "family": "compounds of solder joints and wire bonds", "design": {"compound": "PdSb", "pad": "Pd", "solder": "Sb"}, "formula": "PdSb", "started_from": "a measured structure of the plain compound (Kim and Chao, Canadian Mineralogist 29, 401, 1991; Crystallography Open Database 1538673)", "space_group_of_that_start": "P6_3/mmc", "method": "r²SCAN, at 0 K, with the cell and atoms relaxed and without spin–orbit coupling", "check_against_measurements": {"summary": "For plain compounds the change of volume passed its check against diffraction, where differences between two missed by 1.6 percentage points (root mean square, 106 crystals), or 2.1 for those of Fe and Co (19). Differences in the heat missed calorimetry's by 11 kJ for each mole of atoms on 44 crystals, and by 9 on 8 of Fe and Co. Young's modulus was compared with measurements on 15, one of them calculated in another structure, while Fe₃Al, tried later, gave no value. The energy above rivals is unchecked.", "properties": {"change of volume": {"bar": "met", "least_change_taken_as_resolved": "2.2 percentage points"}, "heat of reaction": {"bar": "missed, with an error in a change of 11 kJ for each mole of atoms, against a bar of 8 and 27 for predicting no change", "least_change_taken_as_resolved": "11.1 kJ/mol of atoms"}, "Young's modulus": {"bar": "missed, with an error in a ratio of a factor of 1.33, against a bar of 1.22 and 1.58 for predicting no change", "least_change_taken_as_resolved": "34%"}}}, "warnings": "The compound is in the lowest of the ordered structures that were tried, which isn't always the one that is known, and it may form only when hot or under pressure. Most measured compounds of Cu, Ni, Fe and Co give out more heat than is calculated, so a positive heat needn't mean that one doesn't form. The rivals are the elements and a list of binary compounds, calculated in the same way, with no solid solutions or ternary compounds. Phonons aren't tested.", "volume_change_on_forming_from_the_solid_elements_percent": -11.33, "heat_of_formation_kJ_per_mole_of_atoms": -42.08, "energy_above_its_rivals_kJ_per_mole_of_atoms": -3.29, "rivals_lowest_mixture_by_shares_of_the_atoms": {"Pd2Sb": 0.5, "PdSb2": 0.5}, "largest_move_of_an_atom_on_relaxing_angstrom": 0.0, "largest_strain_of_the_cells_shape_percent": 0.1, "passes_the_test_of_stability": true, "test_of_stability": "On relaxing, no atom moves by over 0.6 Å and the cell's shape strains by at most 12%. The crystal also lies at most 5 kJ for each mole of atoms above its rivals, or, if the compound without additives already lies above its own rivals, at most 5 kJ more than that.", "volume_cubic_angstrom_per_atom": 20.625, "density_g_per_cm3": 9.185, "structure_before_relaxing": {"cell_angstrom": [[4.075, 0.0, 0.0], [-2.0375, 3.5291, 0.0], [0.0, 0.0, 5.591]], "symbols": ["Pd", "Pd", "Sb", "Sb"], "fractional_positions": [[0.0, 0.0, 0.0], [0.0, 0.0, 0.5], [0.33333, 0.66667, 0.25], [0.66667, 0.33333, 0.75]]}, "structure_after_relaxing": {"cell_angstrom": [[4.1087, -0.0, -0.0], [-2.0543, 3.5582, 0.0], [-0.0, -0.0, 5.6432]], "symbols": ["Pd", "Pd", "Sb", "Sb"], "fractional_positions": [[0.0, 0.0, 0.0], [-0.0, -0.0, 0.5], [0.33333, 0.66667, 0.25], [0.66667, 0.33333, 0.75]]}, "hill_moduli_GPa": {"young": 92.5, "bulk": 114.8, "shear": 33.8}, "elastic_constants_in_the_relaxed_structures_axes_GPa": [[154.3, 111.1, 81.8, -0.0, -0.0, -0.0], [111.1, 154.3, 81.8, -0.0, -0.0, 0.0], [81.8, 81.8, 176.0, -0.0, -0.0, -0.0], [-0.0, -0.0, -0.0, 44.4, 0.0, -0.0], [-0.0, -0.0, -0.0, 0.0, 44.4, 0.0], [-0.0, 0.0, -0.0, -0.0, 0.0, 21.6]], "elasticity": "Voigt order xx, yy, zz, yz, xz, xy, with engineering shears, from stresses under strains of about 1% with the atoms relaxed. The moduli are Hill's means for random grains.", "run_times": ["r²SCAN relaxation of the cell, 2 runs (4 atoms): 32 to 63 s each on 4 vCPUs (Intel Xeon).", "r²SCAN relaxation in a strained cell, 3 runs (4 atoms): 28 to 47 s each on 16 vCPUs (AMD EPYC, Intel Xeon).", "r²SCAN relaxation in a strained cell, 2 runs (4 atoms): 14 s each on 4 vCPUs (AMD EPYC).", "r²SCAN bands in the DFT code (4 atoms): 6 s on 16 vCPUs (AMD EPYC)."]}